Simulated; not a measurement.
{"formula": "CdAlAsSe", "space_group": "R3m", "property": "vacancy", "of": {"defect": "Al vacancy", "ends_as": "Se on Al's site beside a vacancy of Se", "charge": 0}, "method": {"name": "r²SCAN+rVV10 supercell, relaxed in a fixed cell", "program": "dft", "known_error": "In 25 pure metals the vacancy's energy was 0.3 eV from the measured one on average and up to 1.1 eV off, and five vacancies other than O's in compounds with a gap were 0.2 to 1.1 eV too low; no alloy or metallic compound was checked, and of magnetic compounds only two oxides, whose O vacancies were 0.3 and 0.9 eV too high."}, "notes": ["It is in a supercell of 64 atoms that repeats every 11.7 Å.", "In the compound the chemical potential of Al is at most its element's, and wherever it is lower, the vacancy costs less by as much.", "Only the neutral defect was calculated, though in a crystal with a gap a charged one may cost less.", "The remaining notes are on the crystal's structure and ground state.", "The gap in r²SCAN+rVV10 is typically 20 to 30% too narrow, by our tests."], "values": {"formation_energy_with_its_atom_put_in_its_element_eV": 4.36, "the_same_with_no_atom_moved_eV": 4.94, "element_as": "fcc Al (space group Fm-3m)", "change_of_net_moment_muB": 1.0}, "structure": {"cell": {"a": 4.104, "c": 20.663}, "sites": [["Cd", "3a", 0, 0, 0], ["Al", "3a", 0, 0, 0.4935], ["As", "3a", 0, 0, 0.1254], ["Se", "3a", 0, 0, 0.6105]], "relaxed_in": "r²SCAN+rVV10", "starting_structure": "a calculated one, made by putting other elements into a structure from the Materials Project or the Crystallography Open Database and relaxing it with the learned potential PET-OMat"}, "ground_state": {"method": "r²SCAN+rVV10", "program": "dft", "energy_above_hull_meV_per_atom": 11, "magnetic_order": "none"}, "notes_on_the_results": {"notes": ["Relaxing moves the nearest atoms: 1 Se by 2.25 Å inwards; 3 As by 0.16 Å outwards. One Se atom moves into the empty site and leaves its own, so the defect is an antisite beside a vacancy of Se. The distances that shorten by 0.4 Å or more, to under 3.6 Å, are 3 Cd–Cd from 4.10 to 2.93 Å and 3 As–Se from 3.93 to 2.59 Å.", "The crystal's gap in r²SCAN+rVV10 is 1.62 eV, and the vacancy leaves 1.0 electrons in it, about 0.6 eV above the valence band, and 1.0 empty states in it, about 1.1 eV above the valence band. Further filled levels lie up to about 0.1 eV above the valence band.", "A learned potential (PET-OMat) gave DFT its first guess, and found no other low minimum by pushing the atoms around this vacancy. Four further starting structures for DFT had a new bond between two of the vacancy's anions, or one anion moved into the empty site. One of the second kind gave the lowest form. Also relaxed: the same site from its first guess, 0.17 eV higher (its largest move is Se's 0.48 Å); the same site from a starting structure with bonded anions, 0.46 eV higher (its largest move is Se's 1.24 Å, its shortest new contact is As–Se at 2.50 Å and its highest filled level lies about 0.4 eV above the valence band); the same site from a starting structure with an anion in the empty site, 0.73 eV higher (its largest move is As's 2.41 Å, its shortest new contact is As–Se at 2.46 Å and its highest filled level lies about 1.2 eV above the valence band)."]}, "run_times": {"this_property": ["The learned potential PET-OMat, relaxations of a supercell with a vacancy (63 atoms, 1 defect position): 32 s on 16 vCPUs (AMD EPYC).", "r²SCAN+rVV10 relaxation in a fixed cell, 15 runs (4 k-points): from 24 s (63 atoms, 6 steps) to 72 s (63 atoms, 14 steps) on 16 vCPUs (AMD EPYC), summing to 12 min.", "r²SCAN+rVV10 single point, 21 runs (63 atoms, spin-polarised): from 19 s (4 k-points) to 3.7 min (3×3×3 k-mesh) on 16 vCPUs (AMD EPYC), summing to 15 min.", "r²SCAN+rVV10 single point, 2 runs (4 atoms): 3 s (64 k-points) and 5 s (432 k-points) on 4 vCPUs (AMD EPYC 9R45).", "Together these used 7.3 vCPU-hours.", "Its runs, timed or not, include those on the perfect crystal, but not any shared ones behind its element's energy."]}}